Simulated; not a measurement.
{"formula": "LaCoC2", "space_group": "Cc", "property": "vacancy", "of": {"defect": "Co vacancy", "charge": 0}, "method": {"name": "r²SCAN supercell, relaxed in a fixed cell", "program": "dft", "known_error": "In 25 pure metals the vacancy's energy was 0.3 eV from the measured one on average and up to 1.1 eV off; no alloy or metallic compound was checked, and of magnetic compounds only two oxides, whose O vacancies were 0.3 and 0.9 eV too high."}, "notes": ["It is in a supercell of 64 atoms that repeats every 9.9 Å.", "In the compound the chemical potential of Co is at most its element's, and wherever it is lower, the vacancy costs less by as much."], "caution": "The crystal's structure or ground state is in some doubt; see the notes after the results.", "structure": {"cell": {"a": 5.464, "b": 5.465, "c": 7.403, "beta": 102.31}, "sites": [["La", "4a", 0, 0.075, 0], ["Co", "4a", 0.0582, 0.4271, 0.6934], ["C", "4a", 0.332, 0.1773, 0.7717], ["C", "4a", 0.4836, 0.0765, 0.9238]], "relaxed_in": "r²SCAN", "starting_structure": "a calculated one from the Materials Project"}, "values": {"formation_energy_with_its_atom_put_in_its_element_eV": 0.99, "the_same_with_no_atom_moved_eV": 1.73, "element_as": "ferromagnetic fcc Co (space group Fm-3m, lower in r²SCAN than its usual form)", "change_of_net_moment_muB": 0.0}, "ground_state": {"method": "r²SCAN", "program": "dft", "energy_above_hull_meV_per_atom": 0, "magnetic_order": "none"}, "notes_on_the_results": {"notes": ["Relaxing moves the nearest atoms: 4 C by 0.14 to 0.29 Å outwards.", "A learned potential (PET-OMat) gave DFT its first guess, and found no other low minimum by pushing the atoms around this vacancy. From the undistorted crystal, DFT reached the same energy.", "The remaining notes are on the crystal's structure and ground state.", "The ground state's bands, in r²SCAN, touch or overlap only slightly, and that functional can close a real gap."]}, "run_times": {"this_property": ["The learned potential PET-OMat, relaxations of a supercell with a vacancy (63 atoms, 1 defect position): 71 s on 16 vCPUs (AMD EPYC).", "r²SCAN relaxation in a fixed cell, 3 runs (24 k-points): from 54 s (64 atoms, 5 steps) to 2.3 min (63 atoms, 5 steps) on 16 vCPUs, summing to 5.3 min.", "r²SCAN single point, 7 runs: from 20 s (8 atoms, 1,440 k-points) to 12 min (63 atoms, 180 k-points) on 16 vCPUs, summing to 28 min.", "r²SCAN single point (8 atoms, 192 k-points): 25 s on 4 vCPUs (Intel Xeon).", "Together these used 9.3 vCPU-hours.", "Its runs, timed or not, include those on the perfect crystal, but not any shared ones behind its element's energy."]}}